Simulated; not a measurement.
{"formula": "YFe5P3", "space_group": "Pnma", "property": "relaxed structure and formation energy", "method": {"name": "r²SCAN", "program": "dft", "known_error": "On magnetic metals in our tests, it missed measured formation enthalpies by 0.08 eV per atom and volumes by 2% on average. Its competing phases and elements may have used any of our builds. Put on one zero, their energies agreed within 0.13 meV per atom in nine of ten, but about one magnetic run in fifty ended in another state."}, "notes": ["A learned potential took the relaxation's first steps, and DFT finished it. No distortion of lower symmetry was looked for, except any that an order of spins or orbitals brings, so the crystal may be unstable against one.", "The hull is built from a list of measured and predicted phases of these elements, in the same method. Most of those were relaxed by a learned potential and then loosely by DFT, which in a few left the potential's cell as it was.", "In our tests the cohesive energies of 22 transition metals missed by 0.4 eV per atom on average, and a compound carries its elements' errors in proportion.", "The states at the Fermi level are averaged over about 0.1 eV.", "A label such as Fe1 counts that element's sites, in the structure's order.", "Our list of phases has no other structure of this formula, so none was compared.", "r²SCAN puts the magnetic metals Cr, Fe and Co too low in energy beside many of their compounds, so one that has been made can seem unstable, most of all where that element is among its competing phases. In our tests, the formation energies of CoSb, Co₂P, Zr₂Co, HfCo₂, FeGe, FeSi and Cr₃Si lay about 0.1 to 0.2 eV per atom above measured ones, but those of Pt's alloys with Cr or Fe (CrPt₃, FePt, FePt₃ and Fe₃Pt) lay about as far below.", "r²SCAN can give a metal moments that are too large, or that the real one lacks, and can choose the wrong order."], "structure": {"cell": {"a": 12.294, "b": 3.625, "c": 10.748}, "sites": [["Y", "4c", 0.2078, 0.25, 0.0873], ["Fe", "4c", 0.1829, 0.25, 0.7896], ["Fe", "4c", 0.19, 0.25, 0.3804], ["Fe", "4c", 0.4353, 0.25, 0.9635], ["Fe", "4c", 0.4764, 0.25, 0.2202], ["Fe", "4c", 0.4964, 0.25, 0.5895], ["P", "4c", 0.1157, 0.25, 0.5879], ["P", "4c", 0.3785, 0.25, 0.7629], ["P", "4c", 0.3798, 0.25, 0.4118]], "relaxed_in": "r²SCAN", "before_relaxation": {"source": "a calculated one from the Open Quantum Materials Database", "space_group": "Pnma", "cell": {"a": 11.813, "b": 3.648, "c": 10.29}, "sites": [["Y", "4c", 0.2044, 0.25, 0.081], ["Fe", "4c", 0.1765, 0.25, 0.7809], ["Fe", "4c", 0.2014, 0.25, 0.3756], ["Fe", "4c", 0.4327, 0.25, 0.9637], ["Fe", "4c", 0.489, 0.25, 0.2079], ["Fe", "4c", 0.4908, 0.25, 0.5951], ["P", "4c", 0.1124, 0.25, 0.578], ["P", "4c", 0.3721, 0.25, 0.7665], ["P", "4c", 0.3966, 0.25, 0.399]]}}, "values": {"formation_energy_eV_per_atom": -0.62, "energy_above_hull_meV_per_atom": 22, "cohesive_energy_eV_per_atom": 4.8, "band_gap_eV": 0.0, "states_at_fermi_level_per_eV_per_atom": 0.46, "unenhanced_sommerfeld_coefficient_mJ_per_K2_per_mol_of_atoms": 1.09, "density_g_per_cm3": 6.39, "volume_Å3_per_atom": 13.31, "magnetic_order": "antiferromagnetic", "kind_of_order_is_decided_in_this_method": true, "net_moment_μB_per_formula_unit": 0.0, "dimensions_of_bonding": 3, "is_polar": false, "nearest_neighbours_Å": {"Fe–P": 2.27, "Y–P": 2.82}, "neighbours": {"Y": "6 P (2 at 2.82 and 4 at 2.83 Å), 12 Fe at 3.10 to 3.60 Å and 2 Y at 3.63 Å [YP₆ trigonal prism]", "Fe1, Fe2 and Fe5": "4 P at 2.32 to 2.42 Å, 5 Fe at 2.54 to 2.84 Å and 3 Y at 3.10 to 3.22 Å [FeP₄ tetrahedron, angles 100 to 115°]", "Fe3": "4 P (1 at 2.27, 1 at 2.29 and 2 at 2.34 Å), 7 Fe (4 at 2.54, 1 at 2.80 and 2 at 2.89 Å) and 1 Y at 3.10 Å [FeP₄ tetrahedron, angles 94 to 118°]", "Fe4": "5 P (1 at 2.38, 2 at 2.55 and 2 at 2.57 Å) and 8 Fe at 2.75 to 2.89 Å", "P1 and P2": "7 Fe at 2.27 to 2.57 Å and 2 Y at 2.82 to 2.83 Å", "P3": "7 Fe at 2.36 to 2.39 Å and 2 Y at 2.83 Å"}, "lowest_mixture_of_other_formulas": [{"formula": "Fe3P", "space_group": "I-4", "share_of_atoms": 0.667, "formation_energy_eV_per_atom": -0.264, "structure_is_from": "the Materials Project"}, {"formula": "YP", "space_group": "Fm-3m", "share_of_atoms": 0.222, "formation_energy_eV_per_atom": -1.872, "structure_is_from": "the Materials Project"}, {"formula": "FeP", "space_group": "Pnma", "share_of_atoms": 0.111, "formation_energy_eV_per_atom": -0.45, "structure_is_from": "the Materials Project"}], "energy_above_that_mixture_meV_per_atom": 22}, "notes_on_the_results": {"notes": ["Through its 6 P, Y shares faces with 2 Y, edges with 12 Fe, and corners with 18 Fe. Through their 4 P, Fe1, Fe2 and Fe5 each share edges with 3 Y and 5 Fe, and corners with 2 Y and 14 Fe (Fe–P–Fe 98 to 142°). Through its 4 P, Fe3 shares edges with 1 Y and 7 Fe, and corners with 6 Y and 10 Fe (Fe–P–Fe 98 to 138°). Through its 5 P, Fe4 shares edges with 2 Y and 10 Fe, and corners with 6 Y and 10 Fe (Fe–P–Fe 112 to 139°).", "The formation energy is relative to hcp Y (ferromagnetic in r²SCAN, unlike the real metal; the moments lower that metal by about 40 meV per Y atom), ferromagnetic bcc Fe and black P (measured enthalpies usually start from red P or else from white P, which lies higher).", "The relaxed crystal is itself among the listed phases, one built by analogy with a form of TbFe₅P₃."]}, "run_times": {"relaxation_and_ground_state": ["The learned potential PET-OMat, first guess at the structure, which DFT may not use (36 atoms): 10 s on 4 vCPUs (AMD EPYC).", "r²SCAN single point (36 atoms, 24 k-points, spin-polarised): 93 s on 4 vCPUs (AMD EPYC).", "r²SCAN single point, 74 runs: from 18 s (36 atoms, 108 k-points, light settings) to 4.5 min (36 atoms, 108 k-points, spin-polarised, light settings) on 16 vCPUs, summing to 91 min.", "r²SCAN relaxation, 11 runs (36 atoms): from 29 s (90 k-points, 6 steps) to 4.6 min (90 k-points, spin-polarised, 8 steps) on 16 vCPUs (AMD EPYC), summing to 30 min.", "r²SCAN single point, 6 runs (36 atoms, 108 k-points, spin-polarised, light settings): 4.4 to 7.1 min each on 16 vCPUs (AMD EPYC), summing to 34 min.", "r²SCAN single point, 37 runs (spin-polarised, light settings): from 2.1 min to 54 min (both of those: 36 atoms, 108 k-points) on 32 vCPUs, summing to 8.7 h.", "r²SCAN single point, with its SCF unconverged, 28 runs (spin-polarised, light settings): from 6.6 min to 31 min (both of those: 36 atoms, 108 k-points) on 16 vCPUs, summing to 6.6 h.", "r²SCAN relaxation, 3 runs (36 atoms, 90 k-points, spin-polarised): from 17 min (9 steps) to 21 min (13 steps) on 16 vCPUs (AMD EPYC), summing to 56 min.", "r²SCAN single point with band energies (36 atoms, 180 k-points, bands at 164 k-points, spin-polarised): 2.9 min on 16 vCPUs (AMD EPYC).", "Together these used 442 vCPU-hours."]}}